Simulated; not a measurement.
{"formula": "Sr3Si8P14", "space_group": "P2_1/c", "property": "band gap under pressure", "method": {"name": "r²SCAN, from cells of slightly less and more volume with the shape and atoms relaxed, at 0 K", "program": "dft", "known_error": "In our tests of r²SCAN on nine mostly stiff crystals without moments, the gap's dE/d ln V was on average 1.0 eV from the measured one and its dE/dP 7 meV per GPa, though a soft crystal's error per GPa can be many times that."}, "notes": ["The remaining notes are on the crystal's structure and ground state.", "The gap in r²SCAN is typically 20 to 30% too narrow, by our tests."], "caution": "Some of these results are doubtful; see the notes after them.", "structure": {"cell": {"a": 12.402, "b": 13.74, "c": 6.352, "beta": 90.67}, "sites": [["Sr", "2a", 0, 0, 0], ["Sr", "4e", 0.3298, 0.157, 0.8222], ["Si", "4e", 0.0777, 0.1862, 0.4632], ["Si", "4e", 0.1144, 0.6861, 0.0368], ["Si", "4e", 0.3497, 0.6892, 0.3793], ["Si", "4e", 0.3492, 0.5485, 0.8837], ["P", "4e", 0.1386, 0.0528, 0.6272], ["P", "4e", 0.1412, 0.1843, 0.1359], ["P", "4e", 0.1675, 0.5489, 0.8717], ["P", "4e", 0.1698, 0.6758, 0.3782], ["P", "4e", 0.4104, 0.1007, 0.2972], ["P", "4e", 0.4176, 0.5573, 0.2196], ["P", "4e", 0.4206, 0.6799, 0.7116]], "relaxed_in": "r²SCAN", "starting_structure": "a guess, made by putting other elements into another crystal's structure, and relaxing or resizing it with learned potentials"}, "values": {"gap_slope_with_pressure_meV_per_GPa": -25.1, "gap_slope_with_log_volume_eV": 1.4, "least_direct_gap_slope_with_log_volume_eV": 0.32, "hydrostatic_bulk_modulus_GPa": 55.8}, "ground_state": {"method": "r²SCAN", "program": "dft", "energy_above_hull_meV_per_atom": 0, "band_gap_eV": 1.17, "magnetic_order": "none"}, "notes_on_the_results": {"notes": ["With 2% less and more volume (steps of 0.02 in ln V), and the shape and atoms relaxed, the pressure changes by +1.16 and −1.07 GPa, which is a bulk modulus of 55.8 GPa. Each 1% of volume changes a by 0.29%, b by 0.42% and c by 0.29%, and the angles too.", "The r²SCAN gap changes by −30 meV when squeezed and by +26 meV when stretched, so dE/d ln V is 1.40 eV and dE/dP is −25.1 meV per GPa.", "The least direct gap changes by −7 meV when squeezed and by +6 meV when stretched, so its dE/d ln V is 0.32 eV and its dE/dP is −5.7 meV per GPa.", "A slope of under 1 eV in the volume is within the method's error, so even its sign is unsure."]}, "run_times": {"this_property": ["r²SCAN relaxation in a fixed cell, 7 runs (50 atoms, 40 k-points): from 32 s (3 steps) to 88 s (6 steps) on 16 vCPUs (AMD EPYC), summing to 7.5 min.", "r²SCAN single point with band energies, 3 runs (50 atoms, 8 k-points): from 17 s (bands at 25 k-points) to 23 s (bands at 30 k-points) on 16 vCPUs (AMD EPYC), summing to 59 s.", "Together these used 2.2 vCPU-hours."]}}